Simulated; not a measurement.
{"formula": "ZrS3", "space_group": "Cmcm", "property": "spin–orbit splittings at the band edges", "method": {"name": "r²SCAN with spin–orbit coupling", "program": "dft", "known_error": "In our tests on 11 semiconductors with no atom heavier than tellurium, r²SCAN's split-off energies were typically 5% under the measured ones (in Carrier and Wei, arXiv:cond-mat/0403409), while its gaps are usually too narrow, and its spin splittings have had only one test against measurement (Sakano et al., arXiv:1205.3005)."}, "notes": ["The bands, and so the gap, were made self-consistent with spin–orbit coupling, with no atom moved.", "The crystal has an inversion, which with time reversal keeps every level twofold, so no band's spins are split.", "Coordinates of k are in the reciprocal axes of the conventional cell.", "The remaining notes are on the crystal's structure and ground state.", "The gap in r²SCAN+rVV10 is typically 20 to 30% too narrow, by our tests."], "caution": "The crystal's structure or ground state is in some doubt; see the notes after the results.", "values": {"r²SCAN_gap_without_the_coupling_eV": 1.28, "r²SCAN_gap_with_the_coupling_eV": 1.28, "valence_top_at": "zone-boundary point k = (0, 1, 0)", "conduction_bottom_at": "zone-boundary point k = (0, 1, 0)", "valence_spin_splitting_meV": 0, "valence_spin_splitting_coefficient_α_eV_Å": 0, "conduction_spin_splitting_meV": 0, "conduction_spin_splitting_coefficient_α_eV_Å": 0}, "measured": ["Measured on ZrS3 (P21/m): band gap 1.91 eV.", "Measured on ZrS3 (ZrSe3 type, P21/m): optical gap 2.2 eV (optical absorption).", "Measured on ZrS3 (monoclinic, P21/m): optical gap 2.17 eV (single crystal, optical transmission)."], "structure": {"cell": {"a": 5.144, "b": 18.237, "c": 3.637}, "sites": [["Zr", "4c", 0, 0.1742, 0.25], ["S", "4c", 0, 0.7233, 0.25], ["S", "8g", 0.2015, 0.9118, 0.25]], "relaxed_in": "r²SCAN+rVV10", "starting_structure": "a calculated one from the Alexandria database"}, "ground_state": {"method": "r²SCAN+rVV10", "program": "dft", "energy_above_hull_meV_per_atom": 7, "magnetic_order": "none"}, "notes_on_the_results": {"notes": ["Without the coupling, neither edge is a threefold level that lies clear of the other bands, so no split-off energy is given.", "The remaining notes are on the crystal's structure and ground state.", "The crystal lies 7 meV per atom above another structure of this formula, one from the Materials Project in space group P2_1/m."]}, "run_times": {"this_property": ["r²SCAN single point, 2 runs (8 atoms): 4 s (60 k-points) and 17 s (200 k-points) on 4 vCPUs.", "r²SCAN single point with band energies, 2 runs (8 atoms, 60 k-points): 6 s (bands at 4 k-points) and 22 s (bands at 83 k-points) on 4 vCPUs.", "r²SCAN+SOC single point with band energies (8 atoms, 60 k-points, with a search for the band edges over many further k-points): 7 s on 16 vCPUs (AMD EPYC).", "Together these used 5.1 vCPU-minutes."]}}